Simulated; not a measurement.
{"formula": "FeGe", "space_group": "C2/m", "property": "electric field gradients and quadrupole couplings", "method": {"name": "r²SCAN", "program": "dft", "known_error": "In our tests on 74 crystals, none a known magnet or with a U, 83 quadrupole couplings lay typically 10% from the measured ones, but small ones can be far off, and in four salts with nearly degenerate d orbitals Fe's Mössbauer splittings were mostly 1.6 to 3 times too large."}, "notes": ["The gradients are for atoms at rest. Vzz is the tensor's principal value of largest size. A coupling is the size of eQVzz/h, for the isotope's tabulated quadrupole moment Q (Stone, IAEA, INDC(NDS)-0833, 2021). A site's number counts its element's sites in the structure's order.", "The gradients are those of the magnetic state, whose order, uneven filling of the orbitals or slight distortion can give a site a gradient or an asymmetry that the structure's symmetry forbids. Where it makes a site's atoms differ, the largest is given. An NQR line leaves out the hyperfine field of that order, which would split it.", "The remaining notes are on the crystal's structure and ground state.", "A real form can lie above another if it is made at high pressure or temperature. DFT can also misrank two forms, as r²SCAN puts rutile above anatase, and hcp Co above bcc.", "r²SCAN puts the magnetic metals Cr, Fe and Co too low in energy beside many of their compounds, so one that has been made can seem unstable, most of all where that element is among its competing phases.", "r²SCAN can give a metal moments that are too large, or that the real one lacks, and can choose the wrong order."], "caution": "Some of these results are doubtful; see the notes after them.", "values": {"sites": {"Fe1": {"Vzz_1e21_V_per_m2": -3.37, "asymmetry": 0.98}, "Fe2": {"Vzz_1e21_V_per_m2": -5.76, "asymmetry": 0.05}, "Fe3": {"Vzz_1e21_V_per_m2": 1.53, "asymmetry": 0.98}, "Ge1": {"Vzz_1e21_V_per_m2": 10.8, "asymmetry": 0.58, "Vzz_axis": "along b", "isotope": "73Ge", "quadrupole_coupling_size_MHz": 51.3, "highest_NQR_line_MHz": 8.32}, "Ge2": {"Vzz_1e21_V_per_m2": -14.8, "asymmetry": 0.13, "Vzz_axis": "along b", "isotope": "73Ge", "quadrupole_coupling_size_MHz": 70.2, "highest_NQR_line_MHz": 11.7}}}, "structure": {"cell": {"a": 11.756, "b": 4.03, "c": 4.944, "beta": 104.45}, "sites": [["Fe", "2a", 0, 0, 0], ["Fe", "2c", 0, 0, 0.5], ["Fe", "4i", 0.2031, 0, 0.3711], ["Ge", "4i", 0.1898, 0, 0.8573], ["Ge", "4i", 0.4339, 0, 0.7078]], "relaxed_in": "r²SCAN", "starting_structure": "a calculated one from the Materials Project"}, "ground_state": {"method": "r²SCAN", "program": "dft", "energy_above_hull_meV_per_atom": 79, "magnetic_order": "ferromagnetic"}, "notes_on_the_results": {"notes": ["By Löwdin's projections, Ge1's p orbital along the axis of Vzz holds 0.86 electrons, and the two across it 1.05 each on average; Ge2's p orbital along the axis of Vzz holds 1.17 electrons, and the two across it 0.91 each on average. These counts move charge from anions to cations, so they compare only between sites with like neighbours, and to about 0.03 electron. They can explain a change of tens of percent in a gradient, but no smaller one.", "At Fe1, Fe2 and Fe3, a coarser mesh of k-points may change the gradient by up to a quarter, or by 0.04 × 10²¹ V/m² where it is small.", "Where the asymmetry is near 1, Vzz's sign and axis say little.", "The remaining notes are on the crystal's structure and ground state.", "Another structure of this formula, one from the Materials Project in space group P6/mmm, lies 20 meV per atom below the crystal."]}, "run_times": {"this_property": ["r²SCAN single point with electric field gradients, 2 runs (8 atoms, spin-polarised): 1.8 min (1,911 k-points) and 1.9 min (3,360 k-points) on 16 vCPUs (AMD EPYC).", "r²SCAN single point (8 atoms, 800 k-points, spin-polarised): 53 s on 16 vCPUs (AMD EPYC).", "Together these used 73 vCPU-minutes."]}}